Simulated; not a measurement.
{"formula": "AgCu2PS4", "space_group": "Pmn2_1", "property": "point defect", "of": {"defect": "F on S's site", "site": ["S", "4b", 0.2204, 0.6624, 0.6334]}, "method": {"name": "HSE06 supercell at one k-point, with the atoms held where r²SCAN left them after a search in PBEsol, and corrected for its size", "program": "VASP 6.6.1, with our DFT code for the band gap and the permittivities, and pydefect 0.10.1 for the correction", "known_error": "Twenty donors' levels were 0.13 eV from measured ones on average, but the eight deeper than 0.1 eV were 0.3 off and the worst 1.2."}, "notes": ["Only the nearest neighbours are listed, so longer bonds may be left out.", "The remaining notes are on the crystal's structure and ground state.", "r²SCAN puts Cu's and Ag's filled d levels too high, so such a compound's gap is typically 0.6 to 1.1 eV too narrow, and can close."], "caution": "Some of these results are doubtful; see the notes after them.", "values": {"host_band_gap_eV": 2.42, "stable_charges": [1, -1], "transition_levels": [{"charges": "+1/-1", "above_valence_band_eV": 1.36, "below_conduction_band_eV": 1.06}]}, "structure": {"cell": {"a": 7.634, "b": 6.267, "c": 6.176}, "sites": [["Ag", "2a", 0, 0.1481, 0], ["Cu", "4b", 0.2486, 0.3189, 0.501], ["P", "2a", 0, 0.813, 0.5087], ["S", "2a", 0, 0.1344, 0.5936], ["S", "2a", 0, 0.7789, 0.1741], ["S", "4b", 0.2204, 0.6624, 0.6334]], "relaxed_in": "r²SCAN", "starting_structure": "a calculated one from the Materials Project"}, "ground_state": {"method": "r²SCAN", "program": "our DFT code", "energy_above_hull_meV_per_atom": 0, "magnetic_order": "none"}, "notes_on_the_results": {"notes": ["Charges from +1 to −1 were calculated, in a supercell of 64 atoms whose images lie 11.6 Å apart. There, at one mean-value k-point, away from Γ, VASP relaxed eleven defect structures with PBEsol, and then, with r²SCAN, the best at each charge that the defect held. A relaxation stops, often at its first step in the second functional, once it is predicted to gain under 4 meV more in the first or 8 meV in the second, and that gain is counted. One that runs out of steps may have up to 50 meV left. The size correction (after Kumagai and Oba) uses a static permittivity of 9.3 to 9.8 by axis. Of three sites it is on the one that is lowest at a charge of +1, by 0.09 and 0.45 eV in PBEsol. Its other charges were started only there, and on another site its levels may differ.", "VASP then ran HSE06 on three of the defect's structures and on the perfect cell, with the atoms held. Those are the states that were stable in r²SCAN or might become so, and the hybrid hasn't tested any other charge. The valence-band top is the perfect cell's highest level, moved by r²SCAN's step from its k-point to the true top, and the gap of 2.4 eV is HSE06's by our DFT code.", "As the Fermi level rises through the gap, the defect's charge goes from +1 to −1. (+1/−1) lies 1.36 eV above the valence-band top and 1.06 eV below the conduction-band bottom. It takes more than one electron at once (negative U), and there the charge 0 lies 0.73 eV higher.", "Counting from the valence-band top, the study from r²SCAN's energies, in the same gap, has (+1/−1) at 1.25 eV.", "At a charge of +1, it has 1 P at 1.59 Å, where S had 1 P at 2.08 Å, 2 Cu at 2.29 to 2.31 Å and 1 Ag at 2.58 Å, and lies 0.6 Å off the site, and 2 Cu atoms have moved 0.6 to 0.8 Å away from the defect's site. At a charge of −1, it has 2 Cu at 2.09 to 2.15 Å and 1 Ag at 2.34 Å, where S had 1 P at 2.08 Å, 2 Cu at 2.29 to 2.31 Å and 1 Ag at 2.58 Å, and lies 0.9 Å off the site.", "HSE06 often makes so wide a gap too narrow, by a few tenths of an eV or, in the widest, by over 2 eV, so levels may lie further from one edge or both than is given, and one just inside the true gap may be missed."]}, "run_times": {"this_property": ["Our DFT code, r²SCAN single point (16 atoms, 36 k-points): 14 s on 4 vCPUs (AMD EPYC).", "Our DFT code, HSE06 single point with band energies (16 atoms, 36 k-points, bands at 4 k-points): 96 s on 16 vCPUs (AMD EPYC).", "Our DFT code, r²SCAN single point with band energies (16 atoms, 64 k-points, bands at 4 k-points): 18 s on 4 vCPUs (AMD EPYC).", "Our DFT code, r²SCAN DFPT Γ-point phonons, permittivity and Born charges with their ground state (16 atoms, 54 k-points, 54-point k-mesh for the density and further k-points of its own for the field's response): 81 s on 16 vCPUs (AMD EPYC).", "pydefect, finite-size charge corrections, 15 runs: 2 s each on 4 vCPUs, summing to 30 s.", "Its runs, timed or not, include those on the perfect crystal, and the semilocal search for the defect's structures."]}}